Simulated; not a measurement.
{"formula": "Sc6CoSb2", "space_group": "P-62m", "property": "orbital make-up of the electronic states", "method": {"name": "r²SCAN, with Löwdin's projections of the states", "program": "our DFT code", "known_error": "In our tests on 61 crystals, our DFT code and VASP agreed within 0.05 eV on a centre and 1 point on a share nine times in ten, but another choice of orbitals often changes a share by 10 to 60% of itself, and typically moves a centre by 0.1 eV, or by 0.3 for an early metal's d and 0.7 for a metal's p."}, "notes": ["Our DFT code projects the states on free atoms' orbitals, made orthogonal by Löwdin's method, and our own script averages over energy, so counts and shares are approximate.", "A shell's centre is the mean energy of the middle 80% of its filled states, over all its element's atoms, and its marks are the means around their 10% and 90% points. Its count includes its share of the bonds, so a formally empty shell has one too.", "Energies are from the Fermi level, and states are counted down to −12 eV, or −17 for Sc 3d, Sb 5s and Sb 5p. A shell may have gaps between its marks, so its centre is a mean and needn't be a level. Weight in a distant band can pull a mark far out, and the centre too.", "Densities of states are of both spins, and are converged to about 5%, except beside narrow peaks and in dips. Those at the Fermi level are averaged over about 0.1 eV, so beside a steep edge they take in its tail.", "The rest of the states lies in shells that aren't named, such as most elements' outer s, or in no orbital, as between the atoms. Most metals' empty p shells aren't projected on, so their neighbours' counts and shares take in part of that weight.", "The d shell of Sc is wide enough to take in part of the neighbours' states, so its weight in the filled states and at the Fermi level can be too high.", "These states are calculated without spin–orbit coupling, which would split Sb 5p.", "The remaining notes are on the crystal's structure and ground state.", "r²SCAN puts the magnetic metals Cr, Fe and Co too low in energy beside many of their compounds, so one that has been made can seem unstable, most of all where that element is among its competing phases.", "r²SCAN can give a metal moments that are too large, or that the real one lacks, and can choose the wrong order."], "structure": {"cell": {"a": 7.665, "c": 3.878}, "sites": [["Sc", "3f", 0.3935, 0, 0], ["Sc", "3g", 0.765, 0, 0.5], ["Co", "1a", 0, 0, 0], ["Sb", "2d", "1/3", "2/3", 0.5]], "relaxed_in": "r²SCAN", "starting_structure": "a calculated one, made by putting other elements into a structure from the Materials Project or the Crystallography Open Database and relaxing it with the learned potential PET-OMat"}, "values": {"filled_shells": {"Sc 3d": {"electrons_per_atom": 1.9, "centre_eV": -1.55, "lower_mark_eV": -4.1, "upper_mark_eV": -0.3}, "Co 3d": {"electrons_per_atom": 7.9, "centre_eV": -1.91, "lower_mark_eV": -2.5, "upper_mark_eV": -1.0}, "Sb 5s": {"electrons_per_atom": 1.6, "centre_eV": -10.07, "lower_mark_eV": -10.6, "upper_mark_eV": -8.0}, "Sb 5p": {"electrons_per_atom": 4.1, "centre_eV": -3.33, "lower_mark_eV": -4.7, "upper_mark_eV": -1.5}}, "states_at_the_fermi_level_per_eV_per_atom": 0.6, "mean_states_per_eV_per_atom_in_ranges_from_the_fermi_level": {"−1.5 to 0 eV": 0.92, "−0.3 to 0 eV": 0.58, "0 to 0.3 eV": 0.8, "0 to 1.5 eV": 0.99}, "shares_at_the_fermi_level_percent": {"Sc 3d": 80, "Co 3d": 5, "Sb 5p": 2, "the rest": 12}, "states_at_the_fermi_level_per_eV_per_atom_of_its_element": {"Sc 3d": 0.72, "Co 3d": 0.26, "Sb 5s": 0.008, "Sb 5p": 0.065}}, "ground_state": {"method": "r²SCAN", "program": "our DFT code", "energy_above_hull_meV_per_atom": 11, "magnetic_order": "ferromagnetic"}, "notes_on_the_results": {"notes": ["Within 1.5 eV of the Fermi level the density of states, per eV and atom and averaged over about 0.1 eV, is highest (1.66) at −1.30 eV. It stays above half of that from −1.63 to −1.12 eV, which reaches beyond those 1.5 eV. Within 1.5 eV of the Fermi level it is lowest (0.56) at −0.20 eV."]}, "run_times": {"this_property": ["Our DFT code, r²SCAN single point with density of states (9 atoms, 324 k-points, 1,700-point k-mesh for the density of states, spin-polarised): 65 s on 16 vCPUs (AMD EPYC)."]}}